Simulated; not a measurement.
{"material": "amorphous Si₇₅Y₁₇Al₈ oxynitride with 52% N", "family": "silicate glasses and oxynitrides", "design": {"base": "Si", "second": "Y", "second_percent": 17, "third": "Al", "third_percent": 8, "fourth": null, "fourth_percent": 0, "nitrogen": 52}, "nominal_atomic_percent": {"Al": 3.22, "N": 31.1, "O": 28.71, "Si": 30.14, "Y": 6.83}, "method": "The learned potential PET-MAD-S 1.6 cooled 6 melts of about 100 atoms (starting temperature 3500 to 4000 K) at 76 to 89 K/ps, with its pressure corrected to DFT's, to 45% of their starting temperature, and then to 300 K in a few ps. r²SCAN+rVV10 then relaxed each glass's atoms and volume at 0 K. Springs kept the hot anions from pairing. So fast a quench leaves more disorder than a real glass has, and the composition may really crystallise or unmix. VASP then calculated the cells in r²SCAN+rVV10 at one k-point, without spin. A cell counts as relaxed if no force is over 0.15 eV/Å. A learned potential proposes how the ions follow a strain or a field, and directions in which it slides are pinned. That can leave one cell's modulus a fifth too high. The moduli are Voigt's averages, an upper bound. Neighbours are counted within 1.32 times the cation's usual distance to its three nearest anions, and their means are over the cations. The mean bond length averages each kind of bond's median. The formation energy is from the elements' crystals and molecules, whose runs had their own cutoff and k-meshes, with no correction. The electrons' responses are plain r²SCAN's. The spectrum is of independent electrons on a finer mesh, with the empty bands raised by HSE06's shift. Tauc's line is fitted where α is 30,000 to 200,000 per cm, and no gap is given where it ends well below the cells' lowest transitions. The index is at 633 nm, from ε∞ in a finite field, with that spectrum's dispersion.", "check_against_measurements": {"summary": "Against measurements on dense films and bulk glasses of oxides and oxynitrides, this method's mean error, and its root-mean-square error in a change, were: density 1% low and 5% (45 cases); Young's modulus 18% low and 21% (29 cases); index 1% high and 3% (34 cases); dielectric constant κ 3% low and 37% (76 cases); Tauc gap 13% low and 23% (31 cases, and 1 with no value). Over amorphous materials of all sorts, they were 1% high and 2% for 50 bond lengths, and 1% high and 13% for 53 coordination numbers. No formation energy or thermal conductivity was compared.", "properties": {"density": {"bar": "met", "least_change_taken_as_resolved": "12%"}, "Young's modulus": {"bar": "missed, with an error in a change of 21% (23% among films), against a bar of 11% and 64% for predicting no change", "least_change_taken_as_resolved": "26%"}, "refractive index": {"bar": "missed, with an error in a change of 4.1% among films, against a bar of 3.5% and 19% for predicting no change", "least_change_taken_as_resolved": "7%"}, "dielectric constant κ": {"bar": "missed, with an error in a change of 37% (45% among films), against a bar of 15% and 90% for predicting no change", "least_change_taken_as_resolved": "45%"}, "Tauc gap": {"bar": "missed, with an error in a change of 23%, against a bar of 9% and 39% for predicting no change", "least_change_taken_as_resolved": "26%"}, "mean bond length": {"bar": "missed, with an error in a change of 2.7% among films, against a bar of 2% and 22% for predicting no change", "least_change_taken_as_resolved": "4%"}, "mean coordination number": {"bar": "missed, with an error in a change of 13% (15% among films), against a bar of 10% and 69% for predicting no change", "least_change_taken_as_resolved": "17%"}}}, "density_g_per_cm3": {"mean": 3.267, "standard_error": 0.022, "cells": 6}, "youngs_modulus_gpa": {"mean": 151.915, "standard_error": 6.594, "cells": 6}, "refractive_index": {"mean": 1.868, "standard_error": 0.004, "cells": 4}, "static_dielectric_constant": {"mean": 8.837, "standard_error": 0.157, "cells": 4}, "tauc_gap_ev": {"mean": 4.758, "standard_error": 0.07, "cells": 4}, "mean_coordination": {"mean": 4.379, "standard_error": 0.022, "cells": 6}, "mean_bond_length_angstrom": {"mean": 1.869, "standard_error": 0.008, "cells": 6}, "formation_energy_ev_per_atom": {"mean": -2.079, "standard_error": 0.012, "cells": 6}, "reuss_lower_bound_on_youngs_modulus_gpa": 143.894, "neighbours": {"Al": {"N": {"number": 1.947, "median_distance_angstrom": 1.875}, "O": {"number": 2.105, "median_distance_angstrom": 1.784}}, "N": {"Al": {"number": 0.199, "median_distance_angstrom": 1.875}, "Si": {"number": 2.376, "median_distance_angstrom": 1.723}, "Y": {"number": 0.656, "median_distance_angstrom": 2.415}}, "O": {"Al": {"number": 0.234, "median_distance_angstrom": 1.784}, "Si": {"number": 1.614, "median_distance_angstrom": 1.654}, "Y": {"number": 0.784, "median_distance_angstrom": 2.322}}, "Si": {"N": {"number": 2.456, "median_distance_angstrom": 1.723}, "O": {"number": 1.533, "median_distance_angstrom": 1.654}}, "Y": {"N": {"number": 2.976, "median_distance_angstrom": 2.415}, "O": {"number": 3.268, "median_distance_angstrom": 2.322}}}, "spectrum": {"note": "Near and below the gap it includes the defect states that so fast a quench leaves.", "photon_energy_ev": [3.8, 4.3, 4.8, 5.3, 5.8, 6.3, 6.8, 7.3, 7.8], "epsilon_2": [0.001, 0.007, 0.05, 0.179, 0.512, 0.976, 1.554, 2.022, 2.525]}, "notes_on_the_results": {"remarks": ["HSE06's highest filled and lowest empty levels at Γ, which may be a defect's, lie 4.24, 3.84, 4.05, 4.47 eV apart in the cells. It puts the six levels on each side of the gap 0.97 eV further apart, on average, than r²SCAN does.", "Tauc's line is fitted to the cells' mean r²SCAN spectrum of independent electrons, raised by that much, where α is 30,000 to 200,000 cm⁻¹. α first reaches 10,000 cm⁻¹ at 4.95 eV and 100,000 cm⁻¹ at 6.10 eV.", "The cells' own indices are 1.874, 1.863, 1.860, 1.875, and those cells' mean density is 3.238 g/cm³."]}, "run_times": ["melt and quench on the learned potential PET-MAD-S 1.6 (with VASP's single points, to correct its pressure), 6 runs (97 to 102 atoms): 4,392 to 5,096 s each on 4 vCPUs (AMD EPYC, Intel Xeon).", "r²SCAN+rVV10 relaxation in VASP, 6 runs (97 to 102 atoms): 198 to 1,526 s each on 16 vCPUs (AMD EPYC).", "r²SCAN response to a field in VASP, 4 runs (97 to 102 atoms): 930 to 1,464 s each on 16 vCPUs (AMD EPYC, Intel Xeon).", "r²SCAN+rVV10 force constants in VASP, 4 runs (97 to 102 atoms): 438 to 733 s each on 16 vCPUs (AMD EPYC).", "r²SCAN+rVV10 elastic constants in VASP, 6 runs (97 to 102 atoms): 577 to 1,147 s each on 16 vCPUs (AMD EPYC, Intel Xeon).", "HSE06 levels in VASP, 4 runs (97 to 102 atoms): 152 to 263 s each on 16 vCPUs (AMD EPYC).", "r²SCAN optical spectrum in VASP, 4 runs (97 to 102 atoms): 474 to 1,944 s each on 16 vCPUs (AMD EPYC)."]}